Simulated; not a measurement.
{"formula": "Ba2SbTeSe5", "space_group": "Cmc2_1", "property": "surface energy and work function", "of": {"face": "(0 0 1)", "terminations": ["Se, with Sb at 0.82 Å beneath it as cut", "Se, with Te at 0.50 Å beneath it as cut"]}, "method": {"name": "r²SCAN+rVV10 on a slab", "program": "dft", "known_error": "In our r²SCAN tests, work functions were 0.2 eV too low on average and up to 0.7 (37 faces of 16 crystals), and five elements' mean surface energies within 21% of measurement; compounds' are untested."}, "notes": ["The surface stress is rough: in our test on one face of a metal, it went from 0.8 to 1.9 N/m with the mesh and the thickness.", "The cut parts a slightly buckled plane of atoms, and a face that ends in the whole plane can have very different values.", "The cut breaks 6.7 Ba–Se (3.41 to 3.45 Å) bonds per nm², for the two new faces together.", "The slab's two sides differ, so its energy and stress are their means, and any pair of numbers is in the order of the terminations.", "The slab is bare and stoichiometric. A learned potential (PET-OMat) chose its cut and starting positions, from which r²SCAN+rVV10 relaxed it, with its middle held. A reconstruction may have been missed, and no other thickness was tried.", "The values leave out spin–orbit coupling."], "caution": "Some of these results are doubtful; see the notes after them.", "structure": {"cell": {"a": 5.017, "b": 17.904, "c": 12.528}, "sites": [["Ba", "4a", 0, 0.107, 0], ["Ba", "4a", 0, 0.134, 0.3628], ["Sb", "4a", 0, 0.4407, 0.2573], ["Te", "4a", 0, 0.2167, 0.6397], ["Se", "4a", 0, 0.031, 0.6917], ["Se", "4a", 0, 0.2913, 0.0524], ["Se", "4a", 0, 0.3186, 0.3624], ["Se", "4a", 0, 0.3571, 0.6794], ["Se", "4a", 0, 0.4819, 0.9299]], "relaxed_in": "r²SCAN+rVV10", "starting_structure": "a calculated one from the Alexandria database", "slab": {"atoms": 18, "thickness_A": 12.5, "surface_cell": {"a": 5.02, "b": 9.3, "gamma": 74.3}}}, "values": {"mean_surface_energy_J_per_m2": 0.39, "work_function_eV": [4.54, 5.08], "mean_tensile_surface_stress_averaged_over_directions_N_per_m": 0.2, "outer_atoms_move_out_from_slab_middle_A": [{"Se": -0.24}, {"Se": 0.0}]}, "ground_state": {"method": "r²SCAN+rVV10", "program": "dft", "energy_above_hull_meV_per_atom": 54, "magnetic_order": "none"}, "notes_on_the_results": {"notes": ["The atoms of so soft a crystal can stay where the learned potential left them, with forces under the limit, so the outer atoms' moves are unsure.", "Another cut of this face gives 0.44 J/m², as the mean of its two sides."]}, "run_times": {"this_property": ["The learned potential PET-OMat, first guess at the structure, which DFT may not use (18 atoms): 9 s on 4 vCPUs (Intel Xeon).", "The learned potential PET-OMat, screening and relaxations of candidate slabs, 3 runs (at most 112 atoms): from 75 s (1 face) to 9.8 min (14 faces) on 16 vCPUs (AMD EPYC), summing to 14 min.", "r²SCAN+rVV10 relaxation in a fixed cell, 4 runs (cell with vacuum): from 49 s (18 atoms, 32 k-points, 6 steps) to 4.1 min (90 atoms, 9 k-points, 10 steps) on 16 vCPUs (AMD EPYC), summing to 8.6 min.", "r²SCAN+rVV10 single point, 8 runs: from 64 s (18 atoms, 440 k-points) to 5.2 min (90 atoms, 20 k-points, cell with vacuum) on 16 vCPUs, summing to 16 min.", "Together these used 10 vCPU-hours.", "These runs were for 4 cuts of its faces together."]}}